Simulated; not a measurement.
{"title": "GeH₄(g) + Cl* → GeH₃* + HCl(g), at a surface Ge atom on Cl-covered Ge(001)-2×1", "sort": "exchange with a surface group", "process": "epitaxy on Ge from the vapour, or its doping, pretreatment or contamination", "equation": "GeH₄(g) + Cl* → GeH₃* + HCl(g)", "surface": "Cl-covered Ge(001)-2×1: rows of dimers, eight to a cell. Each dangling bond bears Cl. The site is a surface Ge atom. In the equation, * marks a group on the surface.", "molecules": ["germane"], "series": [{"series": "exchange with a surface group, as the reaction changes (crystal: Ge; face: (001)-2×1; cover of the other sites: Cl; at a surface Ge atom)", "what_changes": "the reaction", "here": "GeH₄(g) + Cl* → GeH₃* + HCl(g)"}, {"series": "exchange with a surface group, as the crystal changes (reaction: GeH₄(g) + Cl* → GeH₃* + HCl(g); face: (001)-2×1; cover of the other sites: Cl)", "what_changes": "the crystal", "here": "Ge, at a surface Ge atom"}, {"series": "exchange with a surface group, as the face changes (reaction: GeH₄(g) + Cl* → GeH₃* + HCl(g); crystal: Ge; cover of the other sites: Cl; at a surface Ge atom)", "what_changes": "the face", "here": "(001)-2×1"}, {"series": "exchange with a surface group, as the site's atoms change (reaction: GeH₄(g) + Cl* → GeH₃* + HCl(g); crystal: Ge; face: (001)-2×1; cover of the other sites: Cl)", "what_changes": "the site's atoms", "here": "at a surface Ge atom"}], "method": {"slab": "The slab has 7 atomic layers, and was built at the bulk's r²SCAN+rVV10 lattice constants. Its lowest two layers are held, as is the underside's ending of H. The top's reconstruction and cover were chosen, and weren't tested against others. For this record DFT relaxed all but the 64 held atoms of the slab's 160 (Ge₁₁₂H₃₂Cl₁₆), in a periodic cell of 16.00 by 16.00 Å at 90° (2.56 nm²) that is 27.5 Å high.", "dft": "Plane-wave PAW DFT in our DFT code, with a cutoff of 510 eV (around which the plane waves fade out), the single k-point (0.25, 0.25), Gaussian smearing of 0.02 eV and a dipole correction. Each gas is one molecule in a box, at the same cutoff. Structures were converged on r²SCAN+rVV10's own forces, to 0.03 eV/Å unless a doubt says otherwise, by our optimiser, in which a learned potential only chooses the next point. Each energy is then a single point with a search for lower electronic states, magnetic ones included. The values in HSE06-D3(BJ), rev-vdW-DF2, RPBE and ωB97M-V are such single points on r²SCAN+rVV10's structures, and not those methods' own minima or saddles. RPBE has no dispersion term, so can put a state that dispersion binds, as it does a large adsorbed molecule, far too high.", "search": "Paths were searched with the potential PET-MAD (PET-MAD-S 1.6, learned from r²SCAN without spin), with D3(BJ) added. From 1 choice of reacting atoms it relaxed 112 poses with the bonds half made, tried to climb from 16 of them to saddles, and drove the bonds from 10 other starts, and found 23 paths, repeats included. 3 of the lowest paths were then tried in DFT. The record gives one that runs downhill from the gas if there is one, and otherwise the lowest, preferring those without side reactions. Each saddle has a negative curvature in DFT, and was followed down on both sides. A lower path, or another reaction altogether, may exist. Any barrier between the gas and the path's start wasn't searched for in DFT.", "zero_point_terms": "They are harmonic, from the vibrations of 10 atoms at and around the reacting bonds, with all the others held. Each is for r²SCAN+rVV10's own states, and needn't suit a method whose value is between others.", "warnings": "The optimiser's points go through the program's interface for dynamics, which can warn of a trajectory's energy whenever the search jumps to an unrelated structure. A real change of electronic state at a given structure shows against its single point, and is then listed as a doubt."}, "known_errors": ["This sort of step hasn't been checked against measurements. Where 17 of our saddles' energies from the gas were set against experiments, mostly for small molecules on silicon and metals, r²SCAN+rVV10 was off by 0.38 eV on average (70% of their mean size), and too low in 16. On the same structures the error was 0.30 eV (55%) in rev-vdW-DF2, 0.28 eV (51%) in RPBE.", "In 94 random steps of this kind, a second search with two to four times the tries found a path more than 0.1 eV lower, or one with no barrier, in 6, where barriers averaged 1.0 eV. Six slower ones hadn't ended, and neither search can find a mechanism that wasn't among its routes.", "On our structures, mostly of non-metals, VASP's single points repeated 133 of r²SCAN+rVV10's barriers to 0.008 eV on average (1% of their mean size), and 159 reaction energies to 0.012 eV (1%). A finer k-mesh moved such values by under 0.01 eV on average (under 1%), and by 0.17 eV at most.", "Energies are electronic ones, extrapolated to no smearing, with no zero-point, thermal or entropy terms and no spin–orbit coupling. They hold for this slab and coverage, and the slab's size wasn't varied for this case."], "reacting_bonds": {"site_and_mechanism": "the two bonds swap partners", "bonds_to_form": ["Ge161–Ge11", "H162–Cl159"], "bonds_to_break": ["Ge161–H162", "Ge11–Cl159"]}, "outcome": "Two saddles were found on the path.", "values": [{"quantity": "barrier", "definition": "The energy of saddle 2 less that of the path's start. It's the path's largest rise from a minimum to a later saddle.", "eV": {"r²SCAN+rVV10": 1.37, "HSE06-D3(BJ)": 1.38, "rev-vdW-DF2": 1.26, "RPBE": 1.86, "ωB97M-V": 1.52}, "agreement": "The slab's 4 methods with dispersion span 0.26 eV, or 19% of r²SCAN+rVV10's value.", "zero_point_term_to_add_eV": {"r²SCAN+rVV10": -0.06}}, {"quantity": "saddle's energy from the gas", "definition": "The energy of saddle 2 less that of the reactants apart. It's negative where the saddle lies below the gas's level.", "eV": {"r²SCAN+rVV10": 1.25, "HSE06-D3(BJ)": 1.2, "rev-vdW-DF2": 1.15, "RPBE": 2.06, "ωB97M-V": 1.36}, "agreement": "The slab's 4 methods with dispersion agree on the sign, and span 0.21 eV, or 17% of r²SCAN+rVV10's value. RPBE, without dispersion, has the same sign as r²SCAN+rVV10.", "zero_point_term_to_add_eV": {"r²SCAN+rVV10": -0.03}}, {"quantity": "reverse barrier", "definition": "The energy of saddle 2 less that of the path's end. It's the largest such rise on the way back from the path's end.", "eV": {"r²SCAN+rVV10": 1.36, "HSE06-D3(BJ)": 1.42, "rev-vdW-DF2": 1.21, "RPBE": 1.27, "ωB97M-V": 1.57}, "agreement": "The slab's 4 methods with dispersion span 0.36 eV, or 26% of r²SCAN+rVV10's value.", "zero_point_term_to_add_eV": {"r²SCAN+rVV10": -0.08}}, {"quantity": "largest rise", "definition": "Each method's own largest rise from one state to a later one, between the reactants and the products, among the states that it calculated. In r²SCAN+rVV10 it's from the path's start to saddle 2.", "eV": {"r²SCAN+rVV10": 1.37, "HSE06-D3(BJ)": 1.38, "rev-vdW-DF2": 1.26, "RPBE": 2.06, "ωB97M-V": 1.52}, "agreement": "The slab's 4 methods with dispersion span 0.26 eV, or 19% of r²SCAN+rVV10's value.", "zero_point_term_to_add_eV": {"r²SCAN+rVV10": -0.06}}, {"quantity": "adsorption energy", "definition": "The energy of the path's start less that of the reactants apart. It's negative where the gas binds, before it reacts. Only places near the reacting sites were searched.", "eV": {"r²SCAN+rVV10": -0.12, "HSE06-D3(BJ)": -0.18, "rev-vdW-DF2": -0.11, "RPBE": 0.2, "ωB97M-V": -0.16}, "agreement": "The slab's 4 methods with dispersion agree on the sign, and span 0.07 eV, or 58% of r²SCAN+rVV10's value. RPBE, without dispersion, has the opposite sign to r²SCAN+rVV10.", "zero_point_term_to_add_eV": {"r²SCAN+rVV10": 0.03}}, {"quantity": "reaction energy", "definition": "The energy of the products apart less that of the reactants apart. It's negative where the step releases energy. The surface after was relaxed from this path's end, and may not be in its lowest form.", "eV": {"r²SCAN+rVV10": 0.02, "HSE06-D3(BJ)": -0.12, "rev-vdW-DF2": 0.0, "RPBE": 0.14, "ωB97M-V": -0.06}, "agreement": "The slab's 4 methods with dispersion lie on both sides of zero, and span 0.14 eV.", "zero_point_term_to_add_eV": {"r²SCAN+rVV10": -0.01}}, {"quantity": "reaction energy before anything leaves", "definition": "The energy of the path's end less that of the reactants apart.", "eV": {"r²SCAN+rVV10": -0.11, "HSE06-D3(BJ)": -0.22, "rev-vdW-DF2": -0.06, "RPBE": 0.79, "ωB97M-V": -0.21}, "agreement": "The slab's 4 methods with dispersion agree on the sign, and span 0.16 eV, or 145% of r²SCAN+rVV10's value. RPBE, without dispersion, has the opposite sign to r²SCAN+rVV10.", "zero_point_term_to_add_eV": {"r²SCAN+rVV10": 0.05}}, {"quantity": "desorption energy of what leaves", "definition": "The energy of the products apart less that of the path's end. It includes the surface's relaxation afterwards, and no barrier to it was searched for.", "eV": {"r²SCAN+rVV10": 0.13, "HSE06-D3(BJ)": 0.11, "rev-vdW-DF2": 0.06, "RPBE": -0.64, "ωB97M-V": 0.15}, "agreement": "The slab's 4 methods with dispersion agree on the sign, and span 0.09 eV, or 69% of r²SCAN+rVV10's value. RPBE, without dispersion, has the opposite sign to r²SCAN+rVV10.", "zero_point_term_to_add_eV": {"r²SCAN+rVV10": -0.06}}], "rate_constants": {"about": "log₁₀ of rates in s⁻¹ over one saddle at one site, by harmonic transition-state theory. Each takes its method's energies, and r²SCAN+rVV10's quantum vibrations of the atoms that the zero-point terms cover, with those under 50 cm⁻¹ raised to that. The spread is that of the methods with dispersion. It isn't the whole error, since tunnelling, other paths, anharmonic motion and the other atoms' entropy are left out. None is given where a barrier is too low for the theory, or from a molecule that the method binds by under 3kT. They haven't been checked against measurements, and aren't rates of growth or etching.", "tables": [{"of": "From the gas over saddle 2. It's for a free site and an ideal gas at 1 Torr, and holds while adsorbed molecules mostly desorb again. None is given where they would mostly fill the site.", "rates": [{"celsius": 300, "log10_per_second": {"r²SCAN+rVV10": -8.3, "HSE06-D3(BJ)": -7.8, "rev-vdW-DF2": -7.4, "RPBE": -15.4, "ωB97M-V": -9.2}, "spread_in_decades": 1.8}, {"celsius": 400, "log10_per_second": {"r²SCAN+rVV10": -6.6, "HSE06-D3(BJ)": -6.2, "rev-vdW-DF2": -5.8, "RPBE": -12.6, "ωB97M-V": -7.4}, "spread_in_decades": 1.6}, {"celsius": 500, "log10_per_second": {"r²SCAN+rVV10": -5.3, "HSE06-D3(BJ)": -5.0, "rev-vdW-DF2": -4.6, "RPBE": -10.5, "ωB97M-V": -6.0}, "spread_in_decades": 1.4}]}, {"of": "From the path's start over saddle 2. The molecule can desorb instead, so this doesn't rank gases by how readily they react.", "rates": [{"celsius": 300, "log10_per_second": {"r²SCAN+rVV10": null, "HSE06-D3(BJ)": -0.1, "rev-vdW-DF2": null, "RPBE": null, "ωB97M-V": null}}]}]}, "states": {"about": "All of these are r²SCAN+rVV10's, unless a key names another method. An atom's number is its place in the cell, and a bonded neighbour is any atom within about 1.3 times the sum of the covalent radii, which at a saddle can be a mere contact. Energies count from the surface before the step, with any arriving gas far away. An imaginary wavenumber is from DFT's curvature along a direction that the optimiser's model gave, so its size is a lower limit. Stiff vibrations are the harmonic ones above 1300 cm⁻¹, of the atoms around the reacting bonds alone. Bader's charges are left out where their basins were doubtful, and on a slab with covalent bonds between like atoms, where their signs can mislead. Löwdin's are on another scale, and are too positive by the electrons that their orbitals miss, as their mean shows. A slab's gap and edges are those of the whole thin slab at its k-points, surface states and underside included, so they aren't the material's own. Those points omit Γ, so they can overstate even the slab's gap, and serve only to compare states. Where a molecule has no bound empty level, its LUMO is a state of its box. The dipole is the whole cell's, and is positive where its positive end is on top.", "in_order": [{"state": "the surface before the step", "is": "a minimum", "lengths_Å": {"Ge11–Cl159": 2.15}, "bonded_neighbours_Å": {"Ge11": "Cl159 2.15, Ge23 2.45, Ge27 2.45, Ge12 2.52", "Cl159": "Ge11 2.15"}, "loewdin_charges_e": {"Ge11": 0.32, "Cl159": -0.19, "mean of all atoms": 0.03}, "gap_eV": {"r²SCAN+rVV10": 1.75, "HSE06-D3(BJ)": 2.15}, "band_edges_from_the_vacuum_eV": {"r²SCAN+rVV10": {"highest_filled": -6.6, "lowest_empty": -4.85}, "HSE06-D3(BJ)": {"highest_filled": -6.86, "lowest_empty": -4.71}}, "dipole_e_Å": -2.05}, {"state": "the arriving gas", "is": "a molecule of GeH₄", "lengths_Å": {"Ge161–H162": 1.52}, "stiff_vibrations_per_cm": [2165, 2175, 2176, 2176], "bonded_neighbours_Å": {"Ge161": "H162 1.52, H165 1.52, H164 1.52, H163 1.52", "H162": "Ge161 1.52"}, "loewdin_charges_e": {"Ge161": 0.39, "H162": -0.04, "mean of all atoms": 0.04}, "homo_lumo_gap_eV": {"r²SCAN+rVV10": 8.5, "HSE06-D3(BJ)": 8.66}}, {"state": "the path's start", "is": "a minimum", "energy_eV": -0.12, "lengths_Å": {"Ge161–Ge11": 5.06, "H162–Cl159": 3.17, "Ge161–H162": 1.52, "Ge11–Cl159": 2.15}, "stiff_vibrations_per_cm": [2153, 2162, 2166, 2187], "bonded_neighbours_Å": {"Ge11": "Cl159 2.15, Ge23 2.45, Ge27 2.45, Ge12 2.53", "Cl159": "Ge11 2.15", "Ge161": "H162 1.52, H164 1.52, H163 1.52, H165 1.52", "H162": "Ge161 1.52"}, "loewdin_charges_e": {"Ge11": 0.32, "Cl159": -0.19, "Ge161": 0.37, "H162": -0.07, "mean of all atoms": 0.03}, "gap_eV": {"r²SCAN+rVV10": 1.74, "HSE06-D3(BJ)": 2.14}, "dipole_e_Å": -2.04}, {"state": "saddle 1", "is": "a saddle", "energy_eV": 1.02, "lengths_Å": {"Ge161–Ge11": 3.33, "H162–Cl159": 3.01, "Ge161–H162": 1.63, "Ge11–Cl159": 2.98}, "angles_deg": {"H162–Ge161–Ge11": 11, "Cl159–Ge11–Ge161": 63, "Ge161–H162–Cl159": 87, "Ge11–Cl159–H162": 34}, "imaginary_wavenumber_per_cm": 69, "stiff_vibrations_per_cm": [1805, 2173, 2218, 2239], "bonded_neighbours_Å": {"Ge11": "H162 1.76, Ge23 2.41, Ge27 2.43, Ge12 2.51", "Cl159": "Ge23 2.74", "Ge161": "H163 1.51, H164 1.51, H165 1.52, H162 1.63", "H162": "Ge161 1.63, Ge11 1.76"}, "loewdin_charges_e": {"Ge11": 0.28, "Cl159": -0.48, "Ge161": 0.58, "H162": -0.09, "mean of all atoms": 0.03}, "gap_eV": {"r²SCAN+rVV10": 1.33, "HSE06-D3(BJ)": 1.78}, "dipole_e_Å": -1.57, "other_bonds_since_the_reactants": "Ge23–Cl159 formed"}, {"state": "intermediate 1", "is": "a minimum", "energy_eV": 0.93, "lengths_Å": {"Ge161–Ge11": 3.35, "H162–Cl159": 3.27, "Ge161–H162": 1.62, "Ge11–Cl159": 3.46}, "other_bonds_since_the_reactants": "Ge11–H162 and Ge23–Cl159 formed"}, {"state": "saddle 2", "is": "a saddle", "energy_eV": 1.25, "lengths_Å": {"Ge161–Ge11": 2.8, "H162–Cl159": 1.99, "Ge161–H162": 1.74, "Ge11–Cl159": 3.32}, "angles_deg": {"H162–Ge161–Ge11": 38, "Cl159–Ge11–Ge161": 67, "Ge161–H162–Cl159": 131, "Ge11–Cl159–H162": 26}, "imaginary_wavenumber_per_cm": 360, "stiff_vibrations_per_cm": [1375, 2168, 2201, 2219], "bonded_neighbours_Å": {"Ge11": "H162 1.77, Ge23 2.44, Ge27 2.44, Ge12 2.52, Ge161 2.80", "Cl159": "none", "Ge161": "H163 1.51, H164 1.51, H165 1.52, H162 1.74, Ge11 2.80", "H162": "Ge161 1.74, Ge11 1.77"}, "loewdin_charges_e": {"Ge11": 0.15, "Cl159": -0.47, "Ge161": 0.51, "H162": 0.07, "mean of all atoms": 0.03}, "gap_eV": {"r²SCAN+rVV10": 1.74, "HSE06-D3(BJ)": 2.14}, "dipole_e_Å": -1.63}, {"state": "the path's end", "is": "a minimum", "energy_eV": -0.11, "lengths_Å": {"Ge161–Ge11": 2.44, "H162–Cl159": 1.31, "Ge161–H162": 3.64, "Ge11–Cl159": 3.67}, "stiff_vibrations_per_cm": [2150, 2173, 2182, 2463], "bonded_neighbours_Å": {"Ge11": "Ge161 2.44, Ge27 2.46, Ge23 2.46, Ge12 2.51", "Cl159": "H162 1.31", "Ge161": "H164 1.52, H163 1.52, H165 1.52, Ge11 2.44", "H162": "Cl159 1.31"}, "loewdin_charges_e": {"Ge11": 0.02, "Cl159": -0.18, "Ge161": 0.33, "H162": 0.23, "mean of all atoms": 0.03}, "gap_eV": {"r²SCAN+rVV10": 1.75, "HSE06-D3(BJ)": 2.15}, "dipole_e_Å": -1.77}, {"state": "the surface after the step", "is": "a minimum", "lengths_Å": {"Ge161–Ge11": 2.43}, "stiff_vibrations_per_cm": [2158, 2185, 2189], "bonded_neighbours_Å": {"Ge11": "Ge161 2.43, Ge27 2.46, Ge23 2.46, Ge12 2.51", "Ge161": "H163 1.52, H164 1.52, H165 1.52, Ge11 2.43"}, "loewdin_charges_e": {"Ge11": 0.01, "Ge161": 0.33, "mean of all atoms": 0.03}, "gap_eV": {"r²SCAN+rVV10": 1.75, "HSE06-D3(BJ)": 2.15}, "band_edges_from_the_vacuum_eV": {"r²SCAN+rVV10": {"highest_filled": -6.44, "lowest_empty": -4.69}, "HSE06-D3(BJ)": {"highest_filled": -6.69, "lowest_empty": -4.54}}, "dipole_e_Å": -1.81}, {"state": "the leaving gas", "is": "a molecule of HCl", "lengths_Å": {"H162–Cl159": 1.28}, "stiff_vibrations_per_cm": [2973], "bonded_neighbours_Å": {"Cl159": "H162 1.28", "H162": "Cl159 1.28"}, "loewdin_charges_e": {"Cl159": -0.19, "H162": 0.28, "mean of all atoms": 0.05}, "homo_lumo_gap_eV": {"r²SCAN+rVV10": 7.77, "HSE06-D3(BJ)": 8.29}}]}, "structures": {"about": "Positions in Å of the reacting groups and the atoms that hold them, with the vacuum along +z. The slab is periodic in its plane, so two bonded atoms may be printed a cell apart. The minima and saddles are r²SCAN+rVV10's.", "the path's start": "Ge11 8.74 7.99 15.34; Ge12 11.27 7.99 15.34; Ge23 8.09 6.00 14.07; Ge27 8.09 10.00 14.09; Cl159 7.91 7.93 17.33; Ge161 9.92 9.82 19.92; H162 10.03 10.03 18.42; H163 8.56 10.31 20.39; H164 10.07 8.34 20.23; H165 11.02 10.60 20.62", "saddle 1": "Ge11 8.81 8.03 15.19; Ge12 11.32 8.01 15.29; Ge23 7.99 5.99 14.19; Ge27 8.08 10.04 14.04; Cl159 6.23 6.84 16.11; Ge161 8.12 8.30 18.43; H162 8.70 8.36 16.91; H163 6.75 8.92 18.31; H164 8.17 6.82 18.75; H165 9.16 9.14 19.16", "saddle 2": "Ge11 8.81 8.01 15.24; Ge12 11.33 7.99 15.31; Ge23 8.05 5.98 14.13; Ge27 8.08 10.02 14.06; Cl159 6.08 6.42 16.27; Ge161 8.33 8.28 17.98; H162 7.67 7.58 16.54; H163 6.99 8.84 18.37; H164 8.75 6.97 18.64; H165 9.44 9.31 17.91", "the path's end": "Ge11 8.76 8.03 15.49; Ge12 11.26 8.01 15.29; Ge23 8.12 6.05 14.19; Ge27 8.12 9.95 14.10; Cl159 6.06 6.01 16.93; Ge161 8.39 8.31 17.88; H162 5.12 6.88 17.22; H163 6.96 8.77 18.12; H164 8.69 6.98 18.55; H165 9.39 9.39 18.29"}, "run_times": ["relaxations with the learned potential PET-MAD and D3(BJ) (160 atoms): 22 s on 8 vCPUs (AMD EPYC).", "search for the step's paths with the learned potential PET-MAD and D3(BJ) (165 atoms): 4,494 s on 16 vCPUs (AMD EPYC).", "r²SCAN+rVV10 relaxation in our DFT code, with the learned potential PET-MAD choosing the steps, 3 runs (160 to 165 atoms): 173 to 276 s each on 16 vCPUs (AMD EPYC, Intel Xeon).", "r²SCAN+rVV10 single point in our DFT code, with a search for lower electronic states, 8 runs (160 to 165 atoms): 345 to 1,060 s each on 16 vCPUs (AMD EPYC, Intel Xeon, Intel Xeon 6975P-C).", "r²SCAN+rVV10 relaxation of a molecule in our DFT code, with the learned potential PET-MAD choosing the steps, 2 runs (2 to 5 atoms): 18 to 37 s each on 8 vCPUs (AMD EPYC, Intel Xeon).", "r²SCAN+rVV10 single point of a molecule in our DFT code, with a search for lower electronic states, 2 runs (2 to 5 atoms): 19 to 34 s each on 8 vCPUs (AMD EPYC, Intel Xeon).", "r²SCAN+rVV10 search for saddles and their ends in our DFT code, with the learned potential PET-MAD choosing the steps (165 atoms): 3,603 s on 16 vCPUs (AMD EPYC).", "rev-vdW-DF2 single point of a molecule in our DFT code, with a search for lower electronic states, 2 runs (2 to 5 atoms): 11 to 17 s each on 8 vCPUs (AMD EPYC, Intel Xeon).", "RPBE single point of a molecule in our DFT code, with a search for lower electronic states, 2 runs (2 to 5 atoms): 6 to 8 s each on 8 vCPUs (AMD EPYC).", "HSE06-D3(BJ) single point of a molecule in our DFT code, with a search for lower electronic states, 2 runs (2 to 5 atoms): 14 to 16 s each on 8 vCPUs (AMD EPYC).", "ωB97M-V single point of a molecule in our DFT code, with a search for lower electronic states, 2 runs (2 to 5 atoms): 36 to 37 s each on 8 vCPUs (AMD EPYC).", "rev-vdW-DF2 single point in our DFT code, with a search for lower electronic states (160 atoms): 282 s on 16 vCPUs (AMD EPYC).", "RPBE single point in our DFT code, with a search for lower electronic states (160 atoms): 252 s on 16 vCPUs (AMD EPYC).", "HSE06-D3(BJ) single point in our DFT code, with a search for lower electronic states (160 atoms): 41 s on one H200.", "ωB97M-V single point in our DFT code, with a search for lower electronic states (160 atoms): 140 s on one H200.", "rev-vdW-DF2 single points on 5 structures in our DFT code, with a search for lower electronic states (165 atoms): 1,882 s on 16 vCPUs (AMD EPYC).", "RPBE single points on 5 structures in our DFT code, with a search for lower electronic states (165 atoms): 978 s on 16 vCPUs (AMD EPYC).", "HSE06-D3(BJ) single points on 5 structures in our DFT code, with a search for lower electronic states (165 atoms): 209 s on one H100.", "ωB97M-V single points on 5 structures in our DFT code, with a search for lower electronic states (165 atoms): 713 s on one H100.", "r²SCAN+rVV10 force constants by finite differences in our DFT code, 6 runs (160 to 165 atoms): 1,117 to 8,434 s each on 16 vCPUs (AMD EPYC, Intel Xeon, Intel Xeon 6975P-C).", "r²SCAN+rVV10 force constants by finite differences in our DFT code, 2 runs (2 to 5 atoms): 32 to 53 s each on 8 vCPUs (AMD EPYC)."]}